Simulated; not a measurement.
{"formula": "CeHf3O8", "space_group": "P1", "property": "point defect", "of": {"defect": "interstitial Hf"}, "method": {"name": "r²SCAN supercell at one k-point, searched from several starting structures in PBEsol, corrected for its size, and set against HSE06's band edges", "program": "VASP 6.6.1, with our DFT code for the band edges and the permittivity, and pydefect 0.10.1 for the correction", "known_error": "This sort of defect wasn't checked systematically, but donors' levels deeper than 0.1 eV were 0.4 eV from measured ones on average, and anion vacancies' 0.6 eV; formation energies were 0.5 eV off for Schottky and Frenkel pairs, nearly all in halides, and a like calculation of neutral oxygen vacancies was 0.8 eV off."}, "notes": ["Charges from +4 to +2 were calculated, in a supercell of 96 atoms whose images lie 10.6 Å apart. There, at one mean-value k-point, away from Γ, VASP relaxed six defect structures with PBEsol, and then, with r²SCAN, the best at each charge that the defect held. A relaxation stops, often at its first step in the second functional, once it is predicted to gain under 4 meV more in the first or 8 meV in the second, and that gain is counted. One that runs out of steps may have up to 50 meV left. The size correction (after Kumagai and Oba) uses a static permittivity of 25 to 32 by axis.", "The band edges are HSE06's, by our DFT code, 3.7 eV apart. Aligned by the mean electrostatic potential, HSE06's valence-band top lies 0.66 eV below r²SCAN's, and its conduction-band bottom 0.85 eV above r²SCAN's, whose gap is 2.15 eV with the supercell's settings. These values leave out spin–orbit coupling, which narrows the ground state's gap by 0.12 eV. Unless it is said below, a deep level stays put while those edges move, so its depth changes by that edge's shift.", "Only its likeliest places were calculated, so a lower one may have been missed. Only the nearest neighbours are listed, so longer bonds may be left out.", "The remaining notes are on the crystal's structure and ground state.", "The gap in r²SCAN is typically 20 to 30% too narrow, by our tests.", "With spin–orbit coupling a gap in r²SCAN is usually too narrow, so it needn't be nearer the real one than the gap without."], "caution": "Some of these results are doubtful; see the notes after them.", "values": {"stable_charges": null, "transition_levels": null, "formation_energy_with_fermi_level_at_valence_band_top_eV": null, "formation_energy_with_fermi_level_in_mid_gap_eV": null}, "structure": {"cell": {"a": 5.154, "b": 5.175, "c": 5.311, "alpha": 91.42, "beta": 90.39, "gamma": 91.58}, "sites": [["Ce", "1a", 0, 0, 0], ["Hf", "1a", 0.0246, 0.5139, 0.4563], ["Hf", "1a", 0.4815, 0.5132, 0.9538], ["Hf", "1a", 0.4838, 0.0194, 0.513], ["O", "1a", 0.2192, 0.2694, 0.705], ["O", "1a", 0.244, 0.7559, 0.74], ["O", "1a", 0.2951, 0.7592, 0.2535], ["O", "1a", 0.2996, 0.2706, 0.2233], ["O", "1a", 0.6626, 0.1782, 0.8456], ["O", "1a", 0.7218, 0.6904, 0.6495], ["O", "1a", 0.8116, 0.6293, 0.1434], ["O", "1a", 0.8166, 0.1615, 0.365]], "relaxed_in": "r²SCAN", "starting_structure": "an ordered model of a disordered alloy, made by putting other elements into a structure from the Materials Project or the Crystallography Open Database and relaxing it with the learned potential PET-OMat"}, "ground_state": {"method": "r²SCAN", "program": "our DFT code", "energy_above_hull_meV_per_atom": 56, "magnetic_order": "none"}, "notes_on_the_results": {"notes": ["The defect's levels aren't settled, since at a charge of +3 and +2 a run didn't finish or didn't settle.", "The study goes on without counting those runs of the defect, so none of the numbers below is settled. That leaves no calculated state at a charge of +2, though one there may be stable. It may lie far lower, so any formation energy below may be far too high, and any charge beyond those that were calculated is a guess. As the Fermi level rises through the gap, the defect's charge goes from +4 to +3, then +2, then +1, then 0. (+4/+3) lies 2.44 eV above the valence-band top and 1.22 eV below the conduction-band bottom: its electron traps itself on a single Ce (one with 8 O neighbours). That comes from the closed shell's own orbital, counted from the band edge, which avoids the self-interaction that spreads such a carrier. This level moves with that edge, so HSE06's shift is no part of its depth. (+3/+2) isn't settled: at a charge of +2, a state that holds its electron may be missing. (+2/+1) isn't settled: at a charge of +2, a state that holds its electron may be missing. (+1/0) isn't settled: at a charge of +1, a further electron may well be held like the one before it, but this method can't show by how much. It isn't known whether the defect can turn negative.", "At a charge of +4, it has 7 O at 2.01 to 2.34 Å, and 6 O atoms have moved 0.6 to 0.8 Å off their sites. At a charge of +3 the defect has the trapped electron. 97% of its orbital is on one Ce. The Ce's 8 bonds to O, of 2.14 to 2.70 Å, lengthen by between 0.04 and 0.09 Å.", "Formation energy, not settled: −0.67 eV with the Fermi level in mid-gap (−7.99 eV at the valence-band top and 4.92 eV or less at the conduction-band bottom), under the conditions of growth that favour the defect most, with a chemical potential, counted from the element at 0 K, of −5.14 eV for Hf, in equilibrium with solid HfO₂ from the Materials Project and solid Ce₂Hf₂O₇ (structure by analogy). Under the conditions that favour it least, it costs 4.06 eV more. Where the energy is below zero, the defect would form until it had moved the Fermi level. These energies put the crystal 56 meV per atom above its competing phases of other formulas, so it is taken as level with them, which narrows the chemical potentials' range or fixes them.", "At a charge of +3 the defect can capture a hole from the valence-band top, which frees 2.44 eV. Its luminescence isn't settled, since its levels aren't, so these numbers are only for information. The atoms then move, by 1.4 amu^½ Å in mass-weighted distance, and give 0.55 eV to phonons, so the emission peaks at 1.89 eV. Of that relaxation, 0.23 eV is the correction for the cell's size, mostly for the ions' polarisation beyond it. The motion and its forces are only those within the cell. By the forces that set off that motion, the phonons' mean energy is 69 meV, and so the Huang–Rhys factor is 8.0. That makes the band 0.46 eV wide at half its height in the cold, and 0.49 eV at 300 K. The two states' parabolas cross 1.6 eV up, which is the classical barrier to capture without light. Any error in HSE06's gap passes into these energies.", "At a charge of +3 and +2 at least one starting structure didn't settle, or rearranged the whole cell, and is left out. Where Hf has a partly filled d or f shell, its levels are less sure, since r²SCAN misplaces such a shell. Much of the conduction-band bottom lies on Ce, whose 4f levels r²SCAN misplaces, so the defect's levels are less sure than usual."]}, "run_times": {"this_property": ["Our DFT code, r²SCAN single point (12 atoms, 72 k-points): 21 s on 4 vCPUs (AMD EPYC).", "Our DFT code, HSE06 single point with band energies (12 atoms, 72 k-points, bands at 3 k-points): 1.7 min on 16 vCPUs (AMD EPYC).", "Our DFT code, r²SCAN single point with band energies (12 atoms, 128 k-points, bands at 4 k-points): 43 s on 4 vCPUs (AMD EPYC).", "Our DFT code, r²SCAN DFPT Γ-point phonons, permittivity and Born charges with their ground state (12 atoms, 108 k-points, 144-point k-mesh for the field's response in a reduced basis): 17 min on 16 vCPUs (AMD EPYC).", "pydefect, finite-size charge corrections, 13 runs: 2 to 5 s each on 4 vCPUs, summing to 41 s.", "Its runs, timed or not, include those on the perfect crystal, and any on an element, but not those behind its hull of competing phases."]}}